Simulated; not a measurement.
{"formula": "SrZrF6", "space_group": "Fm-3m", "property": "elastic stiffness", "method": {"name": "r²SCAN, from the stresses under strains of about 1% with the atoms relaxed, at 0 K", "program": "dft", "known_error": "In our tests of r²SCAN on semiconductors and insulators without moments, the bulk modulus was typically 6% from the measured one (167 crystals), and the shear modulus 4%, mostly too high (57)."}, "notes": ["The constants are the independent ones, in Voigt's notation.", "The first three moduli are a polycrystal's, as Hill's means of Reuss's and Voigt's bounds, and they give the sound speeds and the Debye temperature. The hydrostatic bulk modulus is a single crystal's, in the limit of zero pressure. The minimum conductivity is Cahill's estimate of what vibrations alone would carry in the same solid fully disordered, at high temperature, and isn't the crystal's.", "An elastically stable crystal can still have unstable vibrations.", "The remaining notes are on the crystal's structure and ground state.", "The gap of a halide in r²SCAN is typically 25 to 35% too narrow, by our tests."], "caution": "Some of these results are doubtful; see the notes after them.", "values": {"bulk_modulus_GPa": 51.4, "shear_modulus_GPa": 18.8, "young_modulus_GPa": 50.2, "poisson_ratio": 0.34, "elastically_stable": true, "elastic_constants_GPa": {"C11": 137, "C12": 8.5, "C44": 5.4}, "density_g_per_cm3": 2.79, "hydrostatic_bulk_modulus_GPa": 51.4, "bulk_modulus_bounds_GPa": [51.4, 51.4], "shear_modulus_bounds_GPa": [8.6, 29.0], "universal_anisotropy_index": 12, "bulk_over_shear_modulus": 2.74, "young_moduli_along_x_y_z_GPa": [136, 136, 136], "linear_compressibilities_along_x_y_z_per_TPa": [6.48, 6.48, 6.48], "longitudinal_sound_speed_km_per_s": 5.23, "transverse_sound_speed_km_per_s": 2.59, "mean_sound_speed_km_per_s": 2.91, "debye_temperature_K": 310, "minimum_lattice_thermal_conductivity_W_per_m_K": 0.74}, "structure": {"cell": {"a": 8.864}, "sites": [["Sr", "4a", 0, 0, 0], ["Zr", "4b", 0.5, 0.5, 0.5], ["F", "24e", 0.2726, 0, 0]], "relaxed_in": "r²SCAN", "starting_structure": "a calculated one from the Open Quantum Materials Database"}, "ground_state": {"method": "r²SCAN", "program": "dft", "energy_above_hull_meV_per_atom": 58, "magnetic_order": "none"}, "notes_on_the_results": {"notes": ["The crystal is so anisotropic that its polycrystal's shear modulus, and what follows from that, is only a rough guide.", "The remaining notes are on the crystal's structure and ground state.", "The crystal lies 58 meV per atom above another structure of this formula, one from the Materials Project in space group Cmme."]}, "run_times": {"this_property": ["r²SCAN relaxation in a fixed cell for the elastic constants, 2 runs (8 atoms, 5×5×5 k-mesh, 3 steps): 15 s each on 4 vCPUs (Intel Xeon)."]}}